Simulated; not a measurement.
{"formula": "Cs8Au5At", "space_group": "I-4", "property": "Mössbauer parameters", "of": {"nucleus": "197Au"}, "method": {"name": "r²SCAN", "program": "dft", "known_error": "Those of linear gold(I) were 11 to 38% too small, and those of square-planar gold(III) up to 1.9 mm/s off, most of all where the measured one is near zero."}, "notes": ["Spin–orbit coupling is left out, which can move the gradients at and beside Au and At. In our tests it moved some heavy elements' by next to nothing, and Bi's in Bi₂Se₃ by over half.", "The line was fitted to shifts from −1.47 to +2.45 mm/s, so one outside that range may be further off.", "The remaining notes are on the crystal's structure and ground state.", "Nearly all the compounds of At from which the hull is built are copies of like elements' compounds, so a missing competing phase is likelier than usual.", "Spin–orbit coupling, left out unless a result names it, is strong in At. In our r²SCAN tests it raised four astatides' formation energies by 0.2 eV per At atom, lowered KAtF₄'s by as much, and narrowed the astatides' gaps by up to 0.9 eV."], "values": {"sites": {"Au1": {"isomer_shift_mm_per_s": null, "quadrupole_splitting_mm_per_s": 0.35, "Vzz_1e21_V_per_m2": 3.28, "asymmetry": 0, "Vzz_axis": "along c"}, "Au2": {"isomer_shift_mm_per_s": null, "quadrupole_splitting_mm_per_s": 0.25, "Vzz_1e21_V_per_m2": 2.35, "asymmetry": 0.36, "Vzz_axis": "at 43° to its shortest bond (to Cs)"}}}, "structure": {"cell": {"a": 11.03, "c": 10.916}, "sites": [["Cs", "8g", 0.0751, 0.3183, 0.9396], ["Cs", "8g", 0.0761, 0.164, 0.3015], ["Au", "2a", 0, 0, 0], ["Au", "8g", 0.13, 0.2491, 0.6191], ["At", "2c", 0, 0.5, 0.25]], "relaxed_in": "r²SCAN", "starting_structure": "a guess, made by putting other elements into another crystal's structure, with its cell estimated from like compounds, by learned potentials and a fit to DFT's volumes"}, "ground_state": {"method": "r²SCAN", "program": "dft", "energy_above_hull_meV_per_atom": 28, "magnetic_order": "none"}, "notes_on_the_results": {"notes": ["The parameters are for atoms at rest. Velocities are for the γ ray of 77.3 keV. The splitting has the sign of eQVzz, for the ground level's tabulated quadrupole moment Q of +547 mb (Stone, IAEA, INDC(NDS)-0833, 2021). A site's number counts its element's sites in the structure's order.", "At Au1 the isomer shift comes out as +7.81 mm/s.", "At Au2 the isomer shift comes out as +7.83 mm/s.", "By Löwdin's projections in the DFT code, Au1's d orbitals hold 9.82 electrons, and dxy + dx²−y² − (dxz + dyz)/2 − dz² is 0.00, with z along the axis of Vzz; Au2's d orbitals hold 9.83 electrons, and dxy + dx²−y² − (dxz + dyz)/2 − dz² is 0.00, with z along the axis of Vzz. These counts move charge from anions to cations, so they compare only between sites with like neighbours, and to about 0.03 electron. A positive imbalance makes Vzz more positive, but uneven p orbitals, which aren't counted, often outweigh it.", "The isomer shift is against a source in Pt, from the density at the nucleus by a straight line that is fitted to the measured shifts of 12 sites. It misses those by nearly a fifth of their range, so the shift isn't given as a value.", "The remaining notes are on the crystal's structure and ground state.", "The ground state's Fermi level lies about 0.2 eV above a gap of about 3.0 eV, with 2 electrons between them for every 14 atoms."]}, "run_times": {"this_property": ["r²SCAN single point with electric field gradients (14 atoms, 256 k-points): 3.4 min on 4 vCPUs (Intel Xeon).", "r²SCAN single point with electric field gradients on a coarser k-mesh as a check (14 atoms, 192 k-points): 41 s on 4 vCPUs (AMD EPYC).", "r²SCAN single point (14 atoms, 192 k-points): 61 s on 16 vCPUs (Intel Xeon).", "Together these used 32 vCPU-minutes."]}}